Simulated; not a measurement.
{"material": "amorphous Ta₃₈Ga₃₇Ti₂₅ oxide", "nominal_atomic_percent": {"Ga": 12.31, "O": 66.72, "Ta": 12.65, "Ti": 8.32}, "how_its_cells_were_made": "The learned potential PET-MAD-S 1.6 cooled 6 melts of about 96 atoms (starting temperature 3900 to 4300 K) at 86 to 95 K/ps, with its pressure corrected to DFT's, to 45% of their starting temperature, and then to 300 K in a few ps. VASP, in r²SCAN+rVV10 without spin, then relaxed each glass's atoms and volume at 0 K. Springs kept the hot anions from pairing. So fast a quench leaves more disorder than a real glass has, and the composition may really crystallise or unmix.", "cell": "Number 5 of 6. One cell's values scatter about the glass's.", "atoms_in_the_cell": {"Ga": 12, "O": 64, "Ta": 12, "Ti": 8}, "structure": {"method": "A learned potential's quench, last relaxed in r²SCAN+rVV10 by our DFT code.", "cubic_cell_side_angstrom": 10.719, "positions_angstrom": {"Ga": [[7.45, 6.0, 3.34], [7.25, 9.84, 4.58], [8.93, 3.07, 6.68], [10.28, 7.3, 0.12], [10.02, 0.53, 8.07], [10.17, 4.91, 4.66], [4.12, 1.81, 3.26], [4.24, 9.94, 5.08], [2.59, 3.45, 0.7], [8.49, 1.93, 3.87], [6.5, 0.71, 1.42], [2.44, 6.16, 5.56]], "O": [[1.85, 6.82, 7.29], [8.52, 0.23, 1.08], [3.07, 8.89, 8.9], [0.89, 6.29, 4.55], [9.83, 7.03, 7.92], [6.9, 10.13, 2.83], [7.26, 2.25, 2.51], [9.11, 6.39, 4.22], [8.61, 10.16, 7.56], [9.22, 3.12, 0.72], [4.2, 4.58, 0.69], [6.87, 4.62, 10.3], [5.95, 6.03, 8.2], [3.69, 5.79, 3.9], [7.69, 7.58, 6.73], [5.54, 8.71, 8.35], [10.21, 1.12, 9.75], [8.7, 3.46, 4.87], [4.42, 0.3, 9.7], [7.5, 2.04, 7.52], [5.83, 9.08, 5.53], [5.08, 0.9, 7.35], [0.8, 2.71, 1.23], [1.14, 2.7, 5.0], [2.86, 3.34, 2.56], [8.58, 4.96, 2.07], [0.29, 9.65, 7.96], [6.98, 2.12, 10.59], [2.78, 2.35, 10.06], [1.09, 7.43, 9.85], [2.72, 4.42, 6.17], [9.83, 5.49, 10.19], [7.53, 0.91, 5.09], [5.6, 3.46, 6.36], [4.87, 3.51, 3.96], [5.08, 7.24, 10.56], [10.36, 4.54, 6.45], [3.47, 5.47, 9.01], [4.83, 1.39, 1.67], [5.13, 3.27, 8.93], [2.47, 1.98, 7.45], [4.3, 6.64, 6.17], [1.53, 4.95, 0.32], [2.36, 0.94, 3.14], [9.44, 8.78, 2.56], [1.28, 8.62, 3.13], [0.25, 8.45, 5.76], [0.86, 4.45, 8.46], [6.43, 5.72, 4.89], [8.79, 8.27, 10.64], [8.37, 4.18, 8.17], [3.31, 9.19, 0.78], [8.84, 9.0, 4.95], [4.76, 0.99, 4.81], [6.25, 9.73, 0.4], [10.63, 6.51, 1.78], [10.38, 2.0, 7.07], [2.88, 9.46, 6.19], [10.09, 1.49, 3.06], [3.81, 9.49, 3.4], [0.8, 10.63, 1.24], [0.15, 4.16, 3.11], [7.11, 7.46, 2.3], [6.19, 4.88, 2.27]], "Ta": [[10.17, 1.14, 0.85], [10.49, 4.61, 1.27], [7.38, 3.7, 1.25], [10.43, 7.88, 3.94], [5.85, 7.53, 6.98], [4.65, 9.19, 10.1], [2.38, 9.85, 2.27], [1.88, 8.69, 7.53], [7.88, 8.91, 1.47], [9.32, 8.6, 6.86], [3.89, 1.81, 8.7], [5.14, 5.55, 9.87]], "Ti": [[1.76, 5.83, 9.31], [4.29, 4.68, 2.65], [4.95, 4.86, 5.38], [6.97, 3.02, 9.02], [9.83, 5.28, 8.31], [1.06, 2.37, 3.28], [1.39, 3.3, 6.76], [6.03, 1.72, 6.14]]}}, "density": {"method": "The volume that VASP's r²SCAN+rVV10 gave after the learned potential's quench.", "known_error": "It was 4% from the measured density (root mean square) in 45 oxide glasses and dense films.", "g_per_cm3": 5.95}, "thermal_conductivity": {"method": "Calculated by the harmonic theory of Allen and Feldman, in r²SCAN+rVV10 without spin, by our plane-wave PAW DFT code. That relaxed the cell's atoms again at its volume, to 0.003 eV/Å, and found its force constants by perturbation theory, at 500 eV and Γ. They were interpolated to 4×4×4 wavevectors, with the long-ranged forces of the Born charges. A mode's diffusivity sums its couplings to the others by the heat flux, and we gave that sum's delta function a Gaussian's standard deviation of 1.2 meV, which is four spacings of the lower half of the modes. The modes have Bose–Einstein statistics, and the structure is frozen at every temperature. Anharmonicity, the long free paths of sound waves, any electrons' heat and a film's interfaces are left out.", "known_error": "It usually reads low, and it failed its check on films. For about 55 bulk oxide glasses at room temperature, it gave a median 0.8 of the measured value, and 0.65 to 1.1 for eight in ten. About a quarter of those were measured as diffusivities, which we multiplied by our own heat capacities. For 19 oxide and nitride films the median was 0.8 too, but that range was 0.5 to 1.6, and it predicted the changes between one laboratory's films no better than assuming none. In–Zn and In–Ga–Zn oxides read 0.45 to 0.75, and no oxide of Hf or Zr could be checked. Other temperatures are nearly unchecked, and the cold values can be much lower still, as Si₃N₄'s was at 100 K.", "at_300_k_w_per_m_k": 0.776, "along_x_y_and_z_at_300_k_w_per_m_k": [0.844, 0.679, 0.804], "by_temperature_w_per_m_k": {"100 K": 0.388, "150 K": 0.534, "200 K": 0.64, "250 K": 0.718, "300 K": 0.776, "400 K": 0.851, "500 K": 0.894, "600 K": 0.921}}, "dielectric_response": {"method": "Perturbation theory in r²SCAN+rVV10 by our DFT code, on a shifted 2×2×2 mesh, with the ions' part from the harmonic modes at Γ. One soft mode can dominate that part in a cell.", "known_error": "These weren't themselves checked against measurements. In 356 oxide cells both constants were a median 2% above those of a method in VASP, whose static constant erred by about 25% against measured oxides. That one was 1.6 to 1.8 times too high for five of nine films with much La or Zr, and only 0.4 to 0.6 of the four highest measured constants, those of Nb₂O₅, SrTa₂O₆, LaLuO₃ and a bismuth borate.", "electronic_dielectric_constant": 4.26, "static_dielectric_constant": 17.0, "mean_born_charges_e": {"Ga": 3.24, "O": -2.37, "Ta": 6.26, "Ti": 4.73}}, "run_times": ["r²SCAN+rVV10 relaxation, perturbation theory with a field and Allen–Feldman sums in our DFT code (96 atoms): 593 s on 16 vCPUs (AMD EPYC)."]}